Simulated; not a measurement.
{"formula": "Ag2CdGeTe2Se2", "space_group": "C2", "property": "point defect", "of": {"defect": "Se vacancy"}, "method": {"name": "r²SCAN+rVV10 supercell at one k-point, searched from several starting structures in PBEsol, corrected for its size, and set against HSE06's band edges", "program": "VASP 6.6.1, with our DFT code for the band edges and the permittivity, and pydefect 0.10.1 for the correction", "known_error": "Seven anion vacancies' levels were 0.6 eV from measured ones on average; formation energies were 0.5 eV off for Schottky and Frenkel pairs, nearly all in halides, and a like calculation of neutral oxygen vacancies was 0.8 eV off."}, "notes": ["Charges from +2 to 0 were calculated, in a supercell of 48 atoms whose images lie 11.5 Å apart. There, at one mean-value k-point, away from Γ, VASP relaxed seven defect structures with PBEsol, and then, with r²SCAN+rVV10, the best at each charge that the defect held. A relaxation stops, often at its first step in the second functional, once it is predicted to gain under 4 meV more in the first or 8 meV in the second, and that gain is counted. One that runs out of steps may have up to 50 meV left. The size correction (after Kumagai and Oba) uses a static permittivity of 11.1 to 12.1 by axis, from our DFT code's perturbation theory with r²SCAN. That functional gives this crystal a direct gap of only 0.35 eV, so the permittivity is a rough one, from a coarse k-mesh that avoids the points of high symmetry.", "The remaining notes are on the crystal's structure and ground state.", "The ground state's two gaps alone don't show whether spin–orbit coupling has inverted the bands.", "r²SCAN+rVV10 puts Cu's and Ag's filled d levels too high, so such a compound's gap is typically 0.6 to 1.1 eV too narrow, and can close.", "With spin–orbit coupling a gap in r²SCAN+rVV10 is usually too narrow, unless the bands are inverted, so it needn't be nearer the real one than the gap without."], "caution": "Some of these results are doubtful; see the notes after them.", "structure": {"cell": {"a": 13.625, "b": 6.096, "c": 6.067, "beta": 115.02}, "sites": [["Ag", "4c", 0.2481, 0, 0.2837], ["Cd", "2a", 0, 0.5347, 0], ["Ge", "2b", 0, 0.0522, 0.5], ["Te", "4c", 0.1307, 0.7986, 0.8459], ["Se", "4c", 0.114, 0.2608, 0.3693]], "relaxed_in": "r²SCAN+rVV10", "starting_structure": "a calculated one from the Open Quantum Materials Database"}, "values": {"host_band_gap_eV": 0.8, "stable_charges": null, "transition_levels": null, "formation_energy_with_fermi_level_at_valence_band_top_eV": {"0": 1.49}, "formation_energy_with_fermi_level_in_mid_gap_eV": 1.49, "growth_for_these_energies": {"favours_the_defect": "most", "chemical_potentials_from_elements_at_0_K_eV": {"Se": -0.41}, "in_equilibrium_with": ["the phases into which the crystal would decompose, in its place", "elemental Te", "solid GeTe from Alexandria", "solid Cd₂GeSe₄ (structure by analogy)", "solid CdSe from the Materials Project"]}, "opposite_growth": {"chemical_potentials_from_elements_at_0_K_eV": {"Se": -0.38}, "in_equilibrium_with": ["the phases into which the crystal would decompose, in its place", "elemental Te", "solid GeTe from Alexandria", "solid GeSe₂ from the Materials Project"], "adds_to_formation_energy_eV": 0.02}}, "ground_state": {"method": "r²SCAN+rVV10", "program": "our DFT code", "energy_above_hull_meV_per_atom": 34, "magnetic_order": "none"}, "notes_on_the_results": {"notes": ["Aligned by the mean electrostatic potential, HSE06's valence-band top lies 0.31 eV below r²SCAN+rVV10's, and its conduction-band bottom 0.18 eV above r²SCAN+rVV10's, whose gap is 0.31 eV with the supercell's settings. These values leave out spin–orbit coupling, which narrows the ground state's gap by 0.11 eV. Unless it is said below, a deep level stays put while those edges move, so its depth changes by that edge's shift.", "The defect came out neutral at every Fermi level, but that isn't settled, and it may well have a level in the gap. It isn't known whether the defect can turn positive.", "At a charge of 0, its nearest Ge (at first 2.39 Å away) moves about 0.45 Å inwards, its 2 nearest Ag (at first 2.60 to 2.63 Å away) move by 0.5 to 0.8 Å outwards, and its nearest Cd (at first 2.70 Å away) moves about 0.75 Å outwards.", "At a charge of +2 it or the atoms near it can rearrange, but the best such structure that was found seems to miss being stable by 0.42 eV (which isn't settled) where it comes nearest: its nearest Ge (at first 2.39 Å away) moves about 0.15 Å outwards, its 2 nearest Ag (at first 2.60 to 2.63 Å away) move by 0.5 to 0.9 Å outwards, and its nearest Cd (at first 2.70 Å away) moves about 0.85 Å outwards.", "These energies put the crystal 34 meV per atom above its competing phases of other formulas, so it is taken as level with them, which narrows the chemical potentials' range or fixes them.", "No run was made at a negative charge, since the search stops where PBEsol shows no level of the defect's own for more electrons, so such a state isn't ruled out.", "This method gives each carrier all of its band edge's move from r²SCAN to HSE06, or none of it, though a carrier may really take a part. Carriers in a wide orbital are given all of it, which raises the calculated state by 0.6 eV at a charge of +2 and 0.3 eV at +1, and may be too much. So the energy at a charge of +2 or +1 turns on that, and isn't settled. That leaves the list of stable charges unsettled.", "The charge +1 would be stable if its energy weren't taken to move with the valence-band top from r²SCAN to HSE06. In our runs HSE06 gave about two thirds of such defects a positive charge, so any level near that band may be wrong, and +1 may be stable.", "These numbers aren't settled, and are only for information. The only charge that came out stable is 0. With the Fermi level at the valence-band top, the formation energy came out at 1.92 eV at a charge of +2 and 1.60 eV at +1."]}, "run_times": {"this_property": ["Our DFT code, r²SCAN single point, 2 runs (8 atoms): 8 s (48 k-points) and 28 s (180 k-points) on 4 vCPUs (Intel Xeon 6975P-C).", "Our DFT code, r²SCAN single point with band energies, 2 runs (8 atoms, 96 k-points): 15 s (bands at 5 k-points) and 68 s (bands at 185 k-points) on 4 vCPUs (Intel Xeon 6975P-C).", "Our DFT code, HSE06 single point with band energies (8 atoms, 75 k-points, bands at 2 k-points): 2.5 min on 16 vCPUs (AMD EPYC).", "Our DFT code, HSE06 single point (8 atoms, 75 k-points): 2.0 min on 16 vCPUs (AMD EPYC).", "Our DFT code, r²SCAN single point with band energies (8 atoms, 75 k-points, bands at 4 k-points): 16 s on 4 vCPUs (AMD EPYC).", "Our DFT code, r²SCAN DFPT permittivity and Born charges with their ground state (8 atoms, 32 k-points): 2.2 min on 16 vCPUs (AMD EPYC).", "Our DFT code, r²SCAN DFPT Γ-point phonons with their ground state (8 atoms, 32 k-points): 26 s on 16 vCPUs (AMD EPYC).", "pydefect, finite-size charge corrections, 6 runs: 2 to 3 s each on 4 vCPUs (AMD EPYC), summing to 13 s.", "Its runs, timed or not, include those on the perfect crystal, and any on an element, but not those behind its hull of competing phases."]}}